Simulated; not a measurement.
{"formula": "CaZn(AsO4)F", "space_group": "C2/c", "property": "phonon spectrum", "method": {"name": "harmonic phonons by finite displacements in r²SCAN", "program": "Our DFT code for the forces and phonopy 4.13 for the interpolation, with our own scripts for the force constants and sums", "known_error": "In our tests of r²SCAN, 11 of 136 crystals with a measured structure had an imaginary mode, and in 7 crystals whose lowest mode was at 20i to 73i cm⁻¹, VASP's lay within 9 cm⁻¹ of it."}, "notes": ["The LO–TO splitting is from Born charges and ε∞ found by perturbation theory in our DFT code with r²SCAN.", "The optical frequencies at Γ are without the shift of the longitudinal modes.", "The zone's boundary is listed only where a wave doubles the cell.", "A negative frequency is an imaginary one.", "Wavevectors q are in the reciprocal axes of the conventional cell. After ≡ comes the shortest equivalent one.", "The remaining notes are on the crystal's structure and ground state.", "The gap in r²SCAN is typically 20 to 30% too narrow, by our tests."], "caution": "Some of these results are doubtful; see the notes after them.", "values": {"has_imaginary_modes": true, "most_imaginary_frequency_cm-1": -13, "most_imaginary_at": "q = (0, 1/2, 0)", "highest_frequency_cm-1": 871, "optical_frequencies_at_gamma_cm-1": [24, 68, 103, 110, 110, 117, 135, 152, 168, 168, 177, 177, 189, 200, 205, 230, 230, 240, 248, 249, 256, 278, 299, 322, 351, 365, 382, 382, 390, 400, 405, 424, 433, 450, 455, 481, 499, 774, 778, 790, 792, 814, 823, 826, 848], "highest_longitudinal_frequency_at_gamma_cm-1": 870, "frequencies_at_zone_boundary_cm-1": {"q = (1/2, 1/2, 0)": [30, 71, 75, 88, 109, 110, 128, 128, 137, 140, 147, 154, 169, 173, 179, 191, 197, 201, 207, 226, 249, 250, 257, 260, 281, 312, 336, 339, 369, 379, 380, 400, 404, 417, 441, 446, 447, 463, 492, 500, 776, 788, 812, 812, 817, 828, 828, 866], "q = (1, 0, 0) ≡ (0, 1, 0)": [36, 62, 73, 104, 107, 120, 124, 125, 126, 139, 152, 167, 176, 177, 178, 205, 205, 207, 208, 234, 252, 256, 261, 267, 280, 308, 331, 334, 374, 377, 382, 403, 418, 428, 428, 444, 447, 458, 469, 502, 787, 801, 809, 815, 816, 816, 833, 866], "q = (0, 0, 1/2)": [49, 49, 62, 62, 95, 95, 116, 116, 146, 146, 168, 168, 176, 176, 192, 192, 199, 199, 224, 224, 246, 246, 264, 264, 272, 272, 345, 345, 363, 363, 388, 388, 413, 413, 441, 441, 459, 459, 503, 503, 776, 776, 792, 792, 824, 824, 858, 858], "q = (1/2, 1/2, 1/2)": [50, 66, 89, 102, 103, 112, 116, 130, 145, 146, 159, 161, 174, 174, 179, 180, 204, 205, 220, 223, 234, 253, 258, 273, 277, 293, 334, 353, 366, 369, 388, 388, 401, 412, 434, 441, 462, 468, 488, 505, 775, 789, 809, 814, 815, 819, 830, 871], "q = (1, 0, 1/2) ≡ (0, 1, 1/2)": [72, 72, 105, 105, 111, 111, 127, 127, 136, 136, 151, 151, 176, 176, 188, 188, 198, 198, 240, 240, 245, 245, 275, 275, 286, 286, 342, 342, 374, 374, 384, 384, 411, 411, 428, 428, 459, 459, 493, 493, 793, 793, 814, 814, 819, 819, 846, 846]}, "dispersion_cm-1": {"(ζ, 0, 0)": {"ζ = 0": [0, 0, 0, 24, 68, 103, 110, 110, 117, 135, 160, 168, 177, 177, 189, 190, 200, 210, 230, 240, 248, 249, 255, 256, 295, 299, 322, 351, 365, 382, 383, 400, 405, 415, 433, 450, 455, 465, 481, 499, 774, 790, 792, 811, 823, 826, 848, 855], "ζ = 1/2*": [56, 62, 71, 86, 98, 116, 125, 130, 137, 143, 148, 149, 168, 177, 181, 193, 201, 208, 228, 232, 236, 240, 266, 267, 273, 303, 329, 345, 362, 378, 385, 395, 398, 418, 443, 450, 454, 461, 487, 500, 787, 792, 793, 815, 819, 826, 847, 850], "ζ = 1": [36, 62, 73, 104, 107, 120, 124, 125, 126, 139, 152, 167, 176, 177, 178, 205, 205, 207, 208, 234, 252, 256, 261, 267, 280, 308, 331, 334, 374, 377, 382, 403, 418, 428, 428, 444, 447, 458, 469, 502, 787, 801, 809, 815, 816, 816, 833, 866]}, "(0, ζ, 0)": {"ζ = 0": [0, 0, 0, 24, 68, 103, 110, 110, 117, 135, 152, 168, 177, 177, 182, 189, 205, 213, 230, 240, 244, 248, 249, 256, 278, 314, 322, 351, 382, 383, 387, 390, 405, 424, 433, 450, 455, 474, 481, 499, 774, 778, 790, 814, 819, 823, 848, 870], "ζ = 1/3*": [-30, 36, 50, 69, 82, 105, 108, 122, 126, 131, 154, 159, 178, 182, 183, 190, 198, 208, 216, 225, 245, 254, 255, 265, 282, 307, 331, 357, 368, 386, 387, 398, 410, 422, 425, 449, 453, 472, 479, 500, 777, 782, 796, 813, 817, 824, 843, 870], "ζ = 1/2": [-13, 50, 65, 73, 104, 119, 121, 124, 134, 135, 146, 156, 172, 177, 179, 192, 193, 215, 218, 224, 249, 255, 256, 260, 284, 311, 330, 354, 369, 384, 388, 402, 413, 420, 423, 446, 450, 469, 477, 500, 780, 787, 803, 813, 817, 824, 837, 869], "ζ = 1": [36, 62, 73, 104, 107, 120, 124, 125, 126, 139, 152, 167, 176, 177, 178, 205, 205, 207, 208, 234, 252, 256, 261, 267, 280, 308, 331, 334, 374, 377, 382, 403, 418, 428, 428, 444, 447, 458, 469, 502, 787, 801, 809, 815, 816, 816, 833, 866]}, "(0, 0, ζ)": {"ζ = 0": [0, 0, 0, 24, 87, 103, 110, 110, 127, 135, 168, 168, 173, 177, 189, 200, 202, 221, 230, 232, 240, 248, 249, 256, 283, 299, 322, 351, 365, 382, 383, 400, 405, 415, 433, 447, 450, 455, 481, 529, 774, 779, 790, 792, 823, 826, 848, 867], "ζ = 1/24*": [-2, 7, 11, 26, 87, 103, 109, 112, 127, 135, 167, 168, 173, 177, 189, 200, 202, 221, 230, 231, 240, 248, 249, 256, 282, 299, 322, 351, 365, 382, 382, 400, 406, 415, 433, 447, 450, 456, 482, 529, 774, 779, 790, 792, 823, 826, 848, 867], "ζ = 1/4*": [22, 39, 47, 64, 77, 101, 104, 120, 139, 144, 160, 169, 173, 177, 188, 199, 206, 210, 226, 227, 241, 253, 254, 256, 278, 289, 329, 355, 358, 375, 383, 396, 414, 414, 431, 445, 455, 458, 487, 521, 774, 778, 790, 792, 823, 826, 851, 865], "ζ = 1/2": [49, 49, 62, 62, 95, 95, 116, 116, 146, 146, 168, 168, 176, 176, 192, 192, 199, 199, 224, 224, 246, 246, 264, 264, 272, 272, 345, 345, 363, 363, 388, 388, 413, 413, 441, 441, 459, 459, 503, 503, 776, 776, 792, 792, 824, 824, 858, 858]}}, "density_of_states": {"bin_width_cm-1": 50, "percent_of_modes": [2, 7, 13, 13, 10, 9, 4, 9, 8, 7, 2, 0, 0, 0, 0, 5, 10, 2], "percent_imaginary": 0.1}, "mean_frequency_cm-1": null, "zero_point_energy_meV_per_atom": null, "vibrational_entropy_J_per_K_mol_atoms": null, "isochoric_heat_capacity_J_per_K_mol_atoms": null}, "structure": {"cell": {"a": 6.704, "b": 9.008, "c": 7.139, "beta": 113.96}, "sites": [["Ca", "4e", 0, 0.3359, 0.25], ["Zn", "4a", 0, 0, 0], ["As", "4e", 0, 0.6801, 0.25], ["O", "8f", 0.1165, 0.2155, 0.6241], ["O", "8f", 0.1771, 0.4369, 0.9255], ["F", "4e", 0, 0.0888, 0.25]], "relaxed_in": "r²SCAN", "starting_structure": "a calculated one from the Open Quantum Materials Database"}, "ground_state": {"method": "r²SCAN", "program": "our DFT code", "energy_above_hull_meV_per_atom": 11, "magnetic_order": "none"}, "notes_on_the_results": {"notes": ["The force constants are from frozen waves at 6 distinct wavevectors, on a superlattice that is at least 11 Å across. One more wave was calculated, where the interpolation was imaginary.", "There are imaginary modes at 1 of the 7 wavevectors that were calculated. The lowest calculated mode is 13i cm⁻¹ at q = (0, 1/2, 0). It has 64% of its kinetic energy on Ca and 18% on O, and moves the atoms mostly along c. Ca moves furthest. So the crystal would probably distort at 0 K, unless zero-point motion prevents it. Heat can make such a structure stable, which harmonic phonons can't show. The interpolation between the waves goes down to 30i cm⁻¹, which may be its own error.", "At q = (0, 1/2, 0) it gave 27i, and a frozen wave 13i.", "The sums over the modes don't count as values, since they need every mode to be real. With every imaginary mode taken as a real one of the same size, the sums over the zone give a mean frequency of 351 cm⁻¹, a zero-point energy of 65.2 meV per atom, and at 298 K an entropy of 21.6 and a heat capacity of 19.2 J/(K·mol of atoms). The lowest gap in the spectrum runs from 314 to 322 cm⁻¹.", "The dispersion's lines are in the reciprocal axes of the conventional cell, and run from Γ up to the wave that doubles the primitive cell. A point with * is interpolated, which is least sure for the lowest branches, and can make a real mode imaginary. At ζ = 0 the longitudinal modes have their shift for that direction. A mode with * that lies below the lowest calculated one may be the interpolation's own error. Here the interpolation may well make the lowest modes too soft."]}, "run_times": {"this_property": ["Our DFT code, r²SCAN single point, 32 runs (16 atoms): from 10 s (48 k-points) to 23 s (4×4×4 k-mesh) on 4 vCPUs (AMD EPYC), summing to 9.0 min.", "Our DFT code, r²SCAN single point, 104 runs: from 9 s (32 atoms, 32 k-points) to 24 s (64 atoms, 12 k-points) on 16 vCPUs (AMD EPYC), summing to 23 min.", "Our DFT code, r²SCAN DFPT permittivity and Born charges with their ground state (16 atoms, 48 k-points, further k-points of its own for the field's response): 15 s on 16 vCPUs (AMD EPYC).", "phonopy, phonon spectrum and thermal properties from given force constants (16 atoms): 5 s on 4 vCPUs (AMD EPYC).", "phonopy, phonon density of states from given force constants (16 atoms): 3 s on 4 vCPUs (AMD EPYC).", "phonopy, phonon dispersion from given force constants (16 atoms): 2 s on 4 vCPUs (AMD EPYC).", "Together these used 6.9 vCPU-hours."]}}